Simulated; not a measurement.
{"formula": "Pd6Pt3Zn", "space_group": "P2_1/m", "property": "relaxed structure and formation energy", "method": {"name": "r²SCAN", "program": "dft", "known_error": "On alloys and other crystals with few anions or none in our tests, it missed measured formation enthalpies by 0.05 eV per atom and volumes by 1.5% on average. Its competing phases and elements may have used any of our builds. Put on one zero, their energies agreed within 0.13 meV per atom in nine of ten, but about one magnetic run in fifty ended in another state."}, "notes": ["A learned potential took the relaxation's first steps, and DFT finished it. No distortion of lower symmetry was looked for, except any that an order of spins or orbitals brings, so the crystal may be unstable against one.", "The values with spin–orbit coupling rest on a further run, with no atom moved. All the others leave it out.", "The hull is built from a list of measured and predicted phases of these elements, in the same method. Most of those were relaxed by a learned potential and then loosely by DFT, which in a few left the potential's cell as it was.", "In our tests the cohesive energies of 22 transition metals missed by 0.4 eV per atom on average, and a compound carries its elements' errors in proportion.", "The states at the Fermi level are averaged over about 0.1 eV.", "A label such as Pd1 counts that element's sites, in the structure's order.", "The formation energy is relative to fcc Pd (ferromagnetic in r²SCAN, unlike the real metal; the moments lower that metal by about 10 meV per Pd atom), fcc Pt and hcp Zn.", "Our list of phases has no other structure of this formula, so none was compared."], "structure": {"cell": {"a": 8.65, "b": 3.924, "c": 8.731, "beta": 91.03}, "sites": [["Pd", "2e", 0.0475, 0.25, 0.3948], ["Pd", "2e", 0.1515, 0.25, 0.6965], ["Pd", "2e", 0.2347, 0.25, 0.997], ["Pd", "2e", 0.4485, 0.25, 0.5991], ["Pd", "2e", 0.6548, 0.25, 0.199], ["Pd", "2e", 0.8629, 0.25, 0.814], ["Pt", "2e", 0.3477, 0.25, 0.2955], ["Pt", "2e", 0.5505, 0.25, 0.9003], ["Pt", "2e", 0.7507, 0.25, 0.5076], ["Zn", "2e", 0.9454, 0.25, 0.1083]], "relaxed_in": "r²SCAN", "before_relaxation": {"source": "a calculated one from the Alexandria database", "space_group": "P2_1/m", "cell": {"a": 8.745, "b": 3.958, "c": 8.806, "beta": 90.76}, "sites": [["Pd", "2e", 0.0475, 0.25, 0.3954], ["Pd", "2e", 0.1518, 0.25, 0.6967], ["Pd", "2e", 0.2364, 0.25, 0.9976], ["Pd", "2e", 0.4491, 0.25, 0.5995], ["Pd", "2e", 0.6538, 0.25, 0.1986], ["Pd", "2e", 0.8616, 0.25, 0.8125], ["Pt", "2e", 0.3475, 0.25, 0.2964], ["Pt", "2e", 0.5505, 0.25, 0.9001], ["Pt", "2e", 0.7506, 0.25, 0.5067], ["Zn", "2e", 0.9454, 0.25, 0.108]]}}, "values": {"formation_energy_eV_per_atom": -0.159, "energy_above_hull_meV_per_atom": 14, "cohesive_energy_eV_per_atom": 4.47, "band_gap_eV": 0.0, "states_at_fermi_level_per_eV_per_atom": 1.38, "unenhanced_sommerfeld_coefficient_mJ_per_K2_per_mol_of_atoms": 3.24, "density_g_per_cm3": 14.45, "volume_Å3_per_atom": 14.81, "magnetic_order": "none", "formation_energy_with_spin_orbit_eV_per_atom": -0.163, "band_gap_with_spin_orbit_eV": 0.0, "states_at_fermi_level_with_spin_orbit_per_eV_per_atom": 1.26, "dimensions_of_bonding": 3, "is_polar": false, "nearest_neighbours_Å": {"Pd–Zn": 2.64, "Pd–Pd": 2.71, "Pd–Pt": 2.74}, "neighbours": {"Pd1": "1 Zn at 2.64 Å, 7 Pd at 2.72 to 2.82 Å and 4 Pt (3 at 2.75 and 1 at 2.77 Å) [cuboctahedron]", "Pd2": "8 Pd at 2.71 to 2.77 Å, 2 Zn at 2.74 Å and 2 Pt at 2.79 Å [cuboctahedron]", "Pd3 and Pd6": "3 Zn at 2.65 to 2.70 Å, 5 Pd at 2.71 to 2.80 Å and 4 Pt at 2.77 to 2.87 Å [cuboctahedron]", "Pd4": "5 Pd (1 at 2.72, 2 at 2.77 and 2 at 2.79 Å) and 7 Pt (1 at 2.75, 3 at 2.76 and 3 at 2.78 Å) [cuboctahedron]", "Pd5": "1 Zn at 2.65 Å, 6 Pd (2 at 2.73, 2 at 2.78 and 2 at 2.79 Å) and 5 Pt (1 at 2.74, 2 at 2.77 and 2 at 2.80 Å) [cuboctahedron]", "Pt1 and Pt2": "8 Pd at 2.74 to 2.87 Å and 4 Pt at 2.75 to 2.77 Å [cuboctahedron]", "Pt3": "10 Pd at 2.75 to 2.83 Å and 2 Pt at 2.75 Å [cuboctahedron]", "Zn": "10 Pd at 2.64 to 2.74 Å and 2 Zn at 2.89 Å [cuboctahedron]"}, "shortest_distances_of_other_pairs_Å": {"Pt–Zn": 3.82}, "lowest_mixture_of_other_formulas": [{"formula": "Pd6PtZn", "space_group": "Fm-3m", "share_of_atoms": 0.55, "formation_energy_eV_per_atom": -0.2, "structure_is_by_analogy": true}, {"formula": "Pd2Pt5Zn", "space_group": "I4/mmm", "share_of_atoms": 0.25, "formation_energy_eV_per_atom": -0.222, "structure_is_from": "Alexandria"}, {"formula": "Pd5Pt3", "space_group": "R-3m", "share_of_atoms": 0.2, "formation_energy_eV_per_atom": -0.035, "structure_is_from": "Alexandria"}], "energy_above_that_mixture_meV_per_atom": 14}, "notes_on_the_results": {"notes": ["The relaxed crystal is itself among the listed phases, one from Alexandria.", "No lower state came from starting with parallel or opposed spins. The first, coarse run had moments, which died in the relaxation."]}, "run_times": {"relaxation_and_ground_state": ["The learned potential PET-MAD, first guess at the structure, which DFT may not use (20 atoms): 15 s on 4 vCPUs (AMD EPYC).", "r²SCAN single point (20 atoms, 36 k-points, spin-polarised): 54 s on 4 vCPUs (Intel Xeon).", "r²SCAN single point, 20 runs (20 atoms): from 13 s (108 k-points, light settings) to 94 s (108 k-points, spin-polarised, light settings) on 16 vCPUs, summing to 13 min.", "r²SCAN relaxation, 2 runs (20 atoms, 126 k-points, spin-polarised, 5 steps): 81 to 84 s each on 16 vCPUs (Intel Xeon).", "r²SCAN single point with band energies (20 atoms, 160 k-points, bands at 226 k-points): 47 s on 16 vCPUs (Intel Xeon).", "r²SCAN single point with density of states (20 atoms, 72 k-points, 576-point k-mesh for the density of states): 31 s on 16 vCPUs (Intel Xeon).", "r²SCAN+SOC single point with density of states (20 atoms, 72 k-points, 576-point k-mesh for the density of states): 2.3 min on 16 vCPUs (Intel Xeon).", "Together these used 5.2 vCPU-hours."]}}